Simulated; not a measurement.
{"formula": "Ta2C", "space_group": "P-3m1", "property": "relaxed structure and ground state", "method": {"name": "r²SCAN-L", "program": "VASP 6.6.1", "in_general": "The crystal is relaxed with density functional theory in VASP, a plane-wave PAW code, using r²SCAN-L, a meta-GGA functional that takes the density's Laplacian in place of the orbitals' kinetic energy, with spin. DFT starts from a learned potential's guess (PET-MAD or PET-OMat) where that lies near the starting structure, and from the starting structure too where the guess goes far. A few collinear magnetic orders are tried wherever a moment survives, and the relaxation keeps the starting symmetry unless such an order lowers it. All this is at 0 K, for perfectly ordered crystals, without zero-point energy, spin–orbit coupling, a Hubbard U or long-range dispersion forces. VASP gives the energies, forces and stresses, and our own optimiser moves the atoms and the cell, with the stress corrected for the finite cutoff. With moments it converges badly in VASP at these settings. In our tests on 16 small magnets a tenth of its runs failed, and only four crystals had a result after four or more hours on 16 CPUs. Four elements that it doesn't take here converged in it to energies that seem too low by over 0.1 eV per atom, and a compound could do the same.", "caveats": ["In our tests this functional took one or more elements, which it isn't run on, to energies that seem too low by over 0.1 eV per atom. A compound could do the same."]}, "structure": {"cell": {"a": 3.118, "c": 4.955}, "sites": [["Ta", "2d", "1/3", "2/3", 0.2549], ["C", "1a", 0, 0, 0]], "relaxed_in": "r²SCAN-L", "starting_structure": "a measured one from the Crystallography Open Database", "before_relaxation": {"space_group": "P-3m1", "cell": {"a": 3.106, "c": 4.946}, "sites": [["Ta", "2d", "1/3", "2/3", 0.252], ["C", "1a", 0, 0, 0]]}}, "values": {"volume_Å3_per_atom": 13.9, "density_g_per_cm3": 14.89, "formation_energy_eV_per_atom": -0.625, "band_gap_eV": 0.0, "magnetic_order": "none"}, "measured": ["Measured at an unlisted temperature: a = 3.106 Å and c = 4.946 Å (Zeitschrift für Kristallographie - New Crystal Structures 216, 329, 2001; COD 8101059). The relaxed volume is 1.0% larger. In the measured cell, the relaxed fractional coordinates put every atom within 0.02 Å of its measured place."], "notes_on_the_results": {"notes": ["Relaxed Ta₂C: space group P-3m1, 3 atoms in the primitive cell, 13.90 Å³ per atom, 14.89 g/cm³", "Neighbours: Ta has 3 C at 2.20 Å and 12 Ta (3 at 3.02, 3 at 3.10 and 6 at 3.12 Å). C has 6 Ta at 2.20 Å [CTa₆ octahedron].", "Formation energy: −0.625 eV per atom, from bcc Ta (space group Im-3m) and graphite (space group P6_3/mmc).", "Magnetism: no moments. No lower state came from starting with parallel spins.", "Band gap (r²SCAN-L): none, so it is a metal. Its electrons could fill whole bands, but these overlap the next by at least 0.74 eV. The density of states at the Fermi level, averaged over about 0.1 eV, is 0.23 per eV per atom."]}, "run_times": {"this_calculation": ["VASP, r²SCAN-L single point, 3 runs (3 atoms, light settings): from 38 s (700 k-points) to 16 min (700 k-points, spin-polarised) on 4 vCPUs, summing to 28 min.", "The learned potential PET-OMat, finite-difference Hessian to precondition DFT's relaxation, 2 runs (3 atoms): 8 to 11 s each on 4 vCPUs.", "VASP, r²SCAN-L relaxation (3 atoms, 576 k-points, 4 steps): 5.0 min on 4 vCPUs (AMD EPYC).", "VASP, r²SCAN-L relaxation (3 atoms, 3,179 k-points, 4 steps): 4.4 min on 16 vCPUs (AMD EPYC).", "VASP, r²SCAN-L single point with band energies (3 atoms, 1,352 k-points, bands at 323 k-points): 86 s on 16 vCPUs (Intel Xeon).", "Together these used 3.8 vCPU-hours."]}}